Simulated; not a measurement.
{"formula": "Sr2Ca3As3", "space_group": "P6_3/mcm", "property": "orbital make-up of the electronic states", "method": {"name": "r²SCAN+rVV10, with Löwdin's projections of the states", "program": "our DFT code", "known_error": "In our tests on 61 crystals, our DFT code and VASP agreed within 0.05 eV on a centre and 1 point on a share nine times in ten, but another choice of orbitals often changes a share by 10 to 60% of itself, and typically moves a centre by 0.1 eV, or by 0.3 for an early metal's d and 0.7 for a metal's p."}, "notes": ["Our DFT code projects the states on free atoms' orbitals, made orthogonal by Löwdin's method, and our own script averages over energy, so counts and shares are approximate.", "A shell's centre is the mean energy of the middle 80% of its filled states, over all its element's atoms, and its marks are the means around their 10% and 90% points. Its count includes its share of the bonds, so a formally empty shell has one too.", "Energies are from the Fermi level, and states are counted down to −17 eV. A shell may have gaps between its marks, so its centre is a mean and needn't be a level. Weight in a distant band can pull a mark far out, and the centre too.", "Densities of states are of both spins, and are converged to about 5%, except beside narrow peaks and in dips. Those at the Fermi level are averaged over about 0.1 eV, so beside a steep edge they take in its tail.", "The rest of the states lies in shells that aren't named, such as most elements' outer s, or in no orbital, as between the atoms. Most metals' empty p shells aren't projected on, so their neighbours' counts and shares take in part of that weight.", "The empty d shells of Sr and Ca are projected on for the shares, and not for the counts.", "The d shells of Sr and Ca are wide enough to take in part of the neighbours' states, so their weight at the Fermi level can be too high."], "caution": "The crystal's structure or ground state is in some doubt; see the notes after the results.", "values": {"filled_shells": {"As 4s": {"electrons_per_atom": 1.8, "centre_eV": -10.67, "lower_mark_eV": -10.9, "upper_mark_eV": -10.1}, "As 4p": {"electrons_per_atom": 4.9, "centre_eV": -2.62, "lower_mark_eV": -3.7, "upper_mark_eV": -1.8}}, "states_at_the_fermi_level_per_eV_per_atom": 0.091, "mean_states_per_eV_per_atom_in_ranges_from_the_fermi_level": {"−1.5 to 0 eV": 0.11, "−0.3 to 0 eV": 0.07, "0 to 0.3 eV": 0.11, "0 to 1.5 eV": 0.48}, "shares_at_the_fermi_level_percent": {"Ca 3d": 52, "As 4p": 11, "Sr 4d": 8, "As 4s": 2, "the rest": 27}, "states_at_the_fermi_level_per_eV_per_atom_of_its_element": {"Sr 4d": 0.029, "Ca 3d": 0.13, "As 4s": 0.005, "As 4p": 0.026}}, "structure": {"cell": {"a": 8.618, "c": 7.13}, "sites": [["Sr", "4d", "1/3", "2/3", 0], ["Ca", "6g", 0.2522, 0, 0.25], ["As", "6g", 0.6139, 0, 0.25]], "relaxed_in": "r²SCAN+rVV10", "starting_structure": "a calculated one from the Alexandria database"}, "ground_state": {"method": "r²SCAN+rVV10", "program": "our DFT code", "energy_above_hull_meV_per_atom": 18, "magnetic_order": "ferromagnetic", "kind_of_order_is_decided_in_this_method": false}, "notes_on_the_results": {"notes": ["Within 1.5 eV of the Fermi level the density of states, per eV and atom and averaged over about 0.1 eV, is highest (0.95) at +1.05 eV. Within 1.5 eV of the Fermi level it is lowest (0.065) at −0.25 eV.", "The remaining notes are on the crystal's structure and ground state.", "The magnetic order is undecided, since a rougher run with opposed spins, which are slight within the atomic spheres, ended near or below parallel spins and wasn't followed up. DFT often gives a metal weak moments that the real one lacks, so this one's may not be real."]}, "run_times": {"this_property": ["Our DFT code, r²SCAN+rVV10 single point with density of states, 2 runs (16 atoms, 5×5×5 k-mesh, 9×9×9 k-mesh for the density of states, spin-polarised): 63 s to 1.9 min each on 16 vCPUs (AMD EPYC).", "Of these, the runs added for the analysis of the shells (methods run: r²SCAN+rVV10) used 17 vCPU-minutes.", "Of these, the runs added for the analysis of the Fermi level (methods run: r²SCAN+rVV10) used 30 vCPU-minutes.", "A calculation may also rest on runs that weren't added for it."]}}